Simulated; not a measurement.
{"material": "amorphous SmTaO₄ on GaN", "family": "amorphous insulators on GaN and silicon carbide", "design": {"channel": "GaN", "host": "Ta", "guest": "Sm", "share": 0.5, "nitrogen": 0}, "what": "one cell of amorphous SmTaO₄", "formula": "Sm16Ta16O64", "method": "Quenched from the melt with the learned potential PET-MAD, which also gave the vibrations, and relaxed with its cell in r²SCAN (our DFT code). The gap with vibrations is from one snapshot, so its difference from the gap at rest is noisy. A gap is at Γ. It passes over one filled level for every 20 anions, and up to as many empty ones that are spread over fewer than ten atoms. The optical permittivity is from r²SCAN in VASP.", "check_against_measurements": {"summary": "Barriers for holes were compared with 18 photoemission values from three groups, mostly of simple oxides on GaN. A change of insulator within one group's values was 0.63 eV off, against 1.03 eV for predicting no change, but among the metal oxides alone it was hardly better than predicting no change. Barriers for electrons failed the same check (1.6 eV off, no better than no change), and oxynitrides, the interface's own dipole and the other properties are unchecked.", "properties": {"barrier for holes": {"bar": "missed, with an error in a change of 0.63 eV, where 0.5 was allowed and predicting no change gives 1.03", "least_change_taken_as_resolved": "0.65 eV"}}, "failed": {"barrier for electrons": "an error in a change of 1.63 eV, against a bar of 0.50 and 1.60 for predicting no change"}}, "caveats": ["The learned potential treated Sm as Y. DFT has Sm with its 4f shell in the core, so the edges leave out any 4f levels.", "The hybrid's gaps of these glasses can miss those of real films by about 2 eV either way. Silica's is 9.9 eV against a measured 8.9 (Afanas'ev and Stesmans, 2000), and MgO's barriers on GaN are 2.3 eV for holes and 0.1 for electrons, against a measured 1.2 and 2.8 (Supardan and colleagues, 2019)."], "caution": "Some of these results are doubtful; see the notes after them.", "quench_ps": 14.7, "partly_crystallised": false, "density_g_cm3": 7.186, "optical_permittivity_zz": 3.856, "gap_ev": {"r2scan": 4.246, "hse06": 5.342, "dielectric_dependent_pbe0": 6.197, "dielectric_dependent_pbe0_with_vibrations": 5.914}, "cations": {"Sm": {"anions_around": 6.625, "median_bond_angstrom": 2.368}, "Ta": {"anions_around": 5.5, "median_bond_angstrom": 1.952}}, "largest_force_left_ev_angstrom": 0.034, "structure_from_learned_potential": {"lattice_angstrom": [[11.165, 0.0, 0.0], [0.0, 11.165, 0.0], [0.0, 0.0, 11.165]], "sites_fractional": [["Sm", 0.093, 0.3732, 0.3961], ["O", 0.7563, 0.5955, 0.5362], ["O", 0.9929, 0.5504, 0.0151], ["O", 0.0629, 0.1307, 0.8143], ["Sm", 0.7412, 0.9687, 0.0714], ["Ta", 0.7443, 0.9569, 0.3739], ["Ta", 0.0612, 0.8534, 0.1112], ["Ta", 0.0597, 0.0082, 0.4148], ["O", 0.5883, 0.0208, 0.683], ["O", 0.7064, 0.343, 0.4676], ["O", 0.1144, 0.9419, 0.9732], ["Ta", 0.7318, 0.9953, 0.7709], ["O", 0.377, 0.2755, 0.0322], ["O", 0.5453, 0.3407, 0.8922], ["O", 0.2639, 0.3048, 0.2997], ["Ta", 0.4989, 0.6412, 0.8058], ["Ta", 0.4653, 0.9928, 0.2146], ["O", 0.7724, 0.1558, 0.7556], ["Sm", 0.5685, 0.6644, 0.4733], ["O", 0.4032, 0.8656, 0.1299], ["O", 0.8379, 0.8923, 0.6904], ["O", 0.4928, 0.2375, 0.3166], ["O", 0.6454, 0.5517, 0.3216], ["O", 0.7855, 0.1702, 0.0325], ["O", 0.314, 0.0676, 0.8601], ["Sm", 0.0534, 0.4647, 0.8546], ["O", 0.6883, 0.3709, 0.6824], ["O", 0.3412, 0.9728, 0.636], ["Ta", 0.8117, 0.4462, 0.5878], ["Sm", 0.0224, 0.9278, 0.7808], ["Sm", 0.3389, 0.4155, 0.5879], ["O", 0.2681, 0.755, 0.6001], ["O", 0.1751, 0.5183, 0.7113], ["O", 0.8119, 0.6225, 0.1746], ["Sm", 0.2242, 0.134, 0.6752], ["Sm", 0.5836, 0.2708, 0.0786], ["O", 0.5567, 0.075, 0.1005], ["Sm", 0.2234, 0.1149, 0.0226], ["O", 0.649, 0.6074, 0.8548], ["O", 0.4338, 0.2247, 0.5401], ["Sm", 0.7344, 0.4297, 0.8584], ["O", 0.6351, 0.9373, 0.8986], ["O", 0.7045, 0.0836, 0.4651], ["O", 0.2336, 0.0587, 0.4411], ["O", 0.7071, 0.4419, 0.0485], ["Ta", 0.3756, 0.3798, 0.8871], ["Ta", 0.1416, 0.6493, 0.6106], ["O", 0.0823, 0.9668, 0.2309], ["O", 0.7025, 0.2993, 0.2398], ["O", 0.0408, 0.7119, 0.2252], ["O", 0.9028, 0.8475, 0.0747], ["O", 0.703, 0.8134, 0.4603], ["Ta", 0.3216, 0.8944, 0.4852], ["O", 0.4152, 0.7682, 0.8918], ["Ta", 0.9295, 0.1694, 0.923], ["Sm", 0.6252, 0.2022, 0.5993], ["O", 0.5153, 0.435, 0.1821], ["O", 0.5241, 0.7232, 0.6657], ["O", 0.437, 0.007, 0.391], ["O", 0.626, 0.9148, 0.2525], ["O", 0.0337, 0.7416, 0.7074], ["O", 0.4066, 0.7686, 0.4113], ["O", 0.9393, 0.4073, 0.2512], ["O", 0.2086, 0.7443, 0.0627], ["O", 0.2119, 0.4046, 0.9585], ["Ta", 0.3725, 0.7052, 0.0628], ["O", 0.8724, 0.9999, 0.8962], ["Sm", 0.8737, 0.7545, 0.5523], ["Sm", 0.3056, 0.4289, 0.1519], ["Sm", 0.8792, 0.2206, 0.2142], ["O", 0.1744, 0.8536, 0.4082], ["Sm", 0.4455, 0.9453, 0.8023], ["O", 0.0703, 0.0063, 0.5912], ["O", 0.3108, 0.2968, 0.7573], ["O", 0.0281, 0.1831, 0.0588], ["Ta", 0.5909, 0.3794, 0.348], ["O", 0.0152, 0.163, 0.3692], ["O", 0.9125, 0.3307, 0.885], ["Ta", 0.3429, 0.1879, 0.3954], ["O", 0.3533, 0.6171, 0.2058], ["O", 0.3942, 0.55, 0.9705], ["O", 0.487, 0.4676, 0.4646], ["O", 0.4281, 0.4987, 0.7476], ["O", 0.0297, 0.657, 0.4824], ["O", 0.5595, 0.6866, 0.0908], ["Sm", 0.2092, 0.6672, 0.3326], ["O", 0.2198, 0.5322, 0.4792], ["O", 0.2182, 0.2703, 0.5192], ["Ta", 0.9728, 0.5582, 0.176], ["O", 0.8232, 0.0343, 0.2409], ["O", 0.3254, 0.0903, 0.202], ["O", 0.1386, 0.5056, 0.2385], ["O", 0.881, 0.5056, 0.7328], ["O", 0.9136, 0.913, 0.4259], ["Ta", 0.6529, 0.5636, 0.1498], ["O", 0.9516, 0.3835, 0.5278]]}, "structure_after_r2scan": {"lattice_angstrom": [[11.088, 0.008, -0.02], [0.008, 11.352, -0.339], [-0.02, -0.339, 11.622]], "sites_fractional": [["Sm", 0.0843, 0.3819, 0.3929], ["O", 0.7574, 0.6041, 0.5585], ["O", 0.99, 0.55, 0.0237], ["O", 0.068, 0.1348, 0.8385], ["Sm", 0.7446, 0.9581, 0.0621], ["Ta", 0.7474, 0.9479, 0.3595], ["Ta", 0.0672, 0.8465, 0.1086], ["Ta", 0.064, 0.0075, 0.4113], ["O", 0.6044, 0.0462, 0.6831], ["O", 0.7154, 0.3604, 0.4588], ["O", 0.1192, 0.9378, 0.981], ["Ta", 0.7408, 0.0213, 0.7761], ["O", 0.3685, 0.2694, 0.0196], ["O", 0.5384, 0.3242, 0.8896], ["O", 0.2671, 0.3146, 0.3], ["Ta", 0.5021, 0.6308, 0.8179], ["Ta", 0.4685, 0.9843, 0.2155], ["O", 0.7854, 0.1803, 0.8049], ["Sm", 0.5679, 0.6638, 0.4879], ["O", 0.3871, 0.8634, 0.1358], ["O", 0.8472, 0.9253, 0.6867], ["O", 0.5003, 0.2432, 0.3665], ["O", 0.64, 0.5549, 0.3253], ["O", 0.7831, 0.1677, 0.0426], ["O", 0.2988, 0.0373, 0.8283], ["Sm", 0.0555, 0.4762, 0.855], ["O", 0.6885, 0.3578, 0.6699], ["O", 0.369, 0.9705, 0.6134], ["Ta", 0.8072, 0.4514, 0.5948], ["Sm", 0.0367, 0.9319, 0.7913], ["Sm", 0.3315, 0.42, 0.5933], ["O", 0.2579, 0.7663, 0.595], ["O", 0.1809, 0.5358, 0.7106], ["O", 0.8044, 0.622, 0.1811], ["Sm", 0.2393, 0.1298, 0.6539], ["Sm", 0.5783, 0.261, 0.075], ["O", 0.5524, 0.0633, 0.1029], ["Sm", 0.215, 0.1175, 0.9892], ["O", 0.6533, 0.5942, 0.8553], ["O", 0.4059, 0.2131, 0.5549], ["Sm", 0.7335, 0.4021, 0.857], ["O", 0.6411, 0.9469, 0.8816], ["O", 0.7075, 0.0797, 0.4435], ["O", 0.2436, 0.0604, 0.4391], ["O", 0.691, 0.4413, 0.0487], ["Ta", 0.374, 0.3793, 0.8846], ["Ta", 0.14, 0.6559, 0.6086], ["O", 0.0836, 0.9575, 0.2314], ["O", 0.6905, 0.2937, 0.2411], ["O", 0.0445, 0.712, 0.2179], ["O", 0.9107, 0.836, 0.0638], ["O", 0.7023, 0.8147, 0.4489], ["Ta", 0.333, 0.8969, 0.4704], ["O", 0.4302, 0.7663, 0.9054], ["Ta", 0.9264, 0.1772, 0.9356], ["Sm", 0.6053, 0.2036, 0.5624], ["O", 0.5078, 0.4276, 0.1929], ["O", 0.5156, 0.7211, 0.6868], ["O", 0.4526, 0.9817, 0.3852], ["O", 0.6271, 0.905, 0.2404], ["O", 0.0255, 0.7434, 0.7042], ["O", 0.4014, 0.7527, 0.4141], ["O", 0.9284, 0.4127, 0.246], ["O", 0.2044, 0.7347, 0.0429], ["O", 0.2154, 0.4143, 0.9592], ["Ta", 0.3693, 0.7042, 0.0592], ["O", 0.8786, 0.0029, 0.9015], ["Sm", 0.8749, 0.7716, 0.5515], ["Sm", 0.2972, 0.4272, 0.148], ["Sm", 0.8771, 0.2149, 0.2211], ["O", 0.1789, 0.8605, 0.4018], ["Sm", 0.4565, 0.923, 0.78], ["O", 0.0742, 0.0123, 0.579], ["O", 0.2944, 0.3004, 0.7613], ["O", 0.0262, 0.1844, 0.0687], ["Ta", 0.593, 0.3878, 0.35], ["O", 0.0194, 0.1584, 0.3693], ["O", 0.9244, 0.338, 0.9101], ["Ta", 0.3324, 0.1978, 0.39], ["O", 0.3422, 0.6207, 0.1919], ["O", 0.4024, 0.5506, 0.9625], ["O", 0.4904, 0.468, 0.4755], ["O", 0.4356, 0.4867, 0.7546], ["O", 0.0325, 0.6678, 0.4795], ["O", 0.5564, 0.6798, 0.0999], ["Sm", 0.2084, 0.6676, 0.3403], ["O", 0.2138, 0.5341, 0.4835], ["O", 0.2088, 0.277, 0.5052], ["Ta", 0.9679, 0.5594, 0.1772], ["O", 0.8258, 0.0213, 0.2338], ["O", 0.3455, 0.1031, 0.2334], ["O", 0.1303, 0.5055, 0.2415], ["O", 0.876, 0.4914, 0.7426], ["O", 0.9156, 0.915, 0.4161], ["Ta", 0.6459, 0.5601, 0.1569], ["O", 0.9507, 0.3994, 0.5333]]}, "notes_on_the_results": {"known_limit": "Against 12 measured cases on GaN and SiC, ten of this method's conduction edges were within about 0.8 eV, as often high as low. MgO's was about 3 eV too low, and that of an oxide of Al and Ti 1.5 eV too high. So a change in the barrier for electrons between insulators was no better than predicting none. Where our DFT code holds a lanthanide's 4f shell in the core, it uses pslibrary's PAW files with an added f projector. That projector was set by agreement with VASP, so a repeat in VASP isn't wholly independent. "}, "run_times": ["r²SCAN and HSE06 on the channel's crystal in our DFT code (4 atoms): 11 s on 16 vCPUs (Intel Xeon).", "melt, quench and vibrations of the glass with PET-MAD, 6 runs (96 atoms): 1,898 to 2,671 s each on 4 vCPUs (AMD EPYC, Intel Xeon).", "r²SCAN relaxation of the glass in our DFT code, 6 runs (96 atoms): 141 to 667 s each on 16 vCPUs (AMD EPYC, Intel Xeon).", "levels of the glass in our DFT code, once with HSE06 and twice with dielectric-dependent PBE0, 6 runs (96 atoms): 195 to 432 s each on 16 vCPUs (AMD EPYC, Intel Xeon).", "melt and quench of the insulator on the channel with PET-MAD, 10 runs (279 atoms): 646 to 1,479 s each on 16 vCPUs (AMD EPYC, Intel Xeon).", "r²SCAN relaxation of the stack in our DFT code, 10 runs (369 atoms): 610 to 1,834 s each on 16 vCPUs (AMD EPYC, Intel Xeon)."]}